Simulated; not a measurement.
{"material": "amorphous Hf₇₇Zr₁₃Lu₅Si₅ oxide", "family": "amorphous high-κ oxides", "design": {"base": "Hf", "second": "Zr", "second_percent": 13, "third": "Lu", "third_percent": 5, "fourth": "Si", "fourth_percent": 5, "nitrogen": 0}, "nominal_atomic_percent": {"Hf": 25.88, "Lu": 1.68, "O": 66.39, "Si": 1.68, "Zr": 4.37}, "method": "One cell of this glass, which learned potentials quenched from the melt and DFT then relaxed. One cell's values scatter about the glass's. Springs kept the hot anions from pairing. So fast a quench leaves more disorder than a real glass has, and the composition may really crystallise or unmix. VASP then calculated the cells in r²SCAN+rVV10 at one k-point, without spin. A cell counts as relaxed if no force is over 0.15 eV/Å. A learned potential proposes how the ions follow a strain or a field, and directions in which it slides are pinned. That can leave one cell's modulus a fifth too high. The moduli are Voigt's averages, an upper bound. Neighbours are counted within 1.32 times the cation's usual distance to its three nearest anions, and their means are over the cations. The mean bond length averages each kind of bond's median. The formation energy is from the elements' crystals and molecules, whose runs had their own cutoff and k-meshes, with no correction. The electrons' responses are plain r²SCAN's. The spectrum is of independent electrons on a finer mesh, with the empty bands raised by HSE06's shift. Tauc's line is fitted where α is 30,000 to 200,000 per cm, and no gap is given where it ends well below the cells' lowest transitions. The index is at 633 nm, from ε∞ in a finite field, with that spectrum's dispersion.", "check_against_measurements": {"summary": "Against measurements on dense films and bulk glasses of oxides and oxynitrides, this method's mean error, and its root-mean-square error in a change, were: density 1% low and 5% (45 cases); Young's modulus 18% low and 21% (29 cases); index 1% high and 3% (34 cases); dielectric constant κ 3% low and 37% (76 cases); Tauc gap 13% low and 23% (31 cases, and 1 with no value). Over amorphous materials of all sorts, they were 1% high and 2% for 50 bond lengths, and 1% high and 13% for 53 coordination numbers. No formation energy or thermal conductivity was compared.", "properties": {"density": {"bar": "met", "least_change_taken_as_resolved": "12%"}, "Young's modulus": {"bar": "missed, with an error in a change of 21% (23% among films), against a bar of 11% and 64% for predicting no change", "least_change_taken_as_resolved": "26%"}, "refractive index": {"bar": "missed, with an error in a change of 4.1% among films, against a bar of 3.5% and 19% for predicting no change", "least_change_taken_as_resolved": "7%"}, "dielectric constant κ": {"bar": "missed, with an error in a change of 37% (45% among films), against a bar of 15% and 90% for predicting no change", "least_change_taken_as_resolved": "57%"}, "Tauc gap": {"bar": "missed, with an error in a change of 23%, against a bar of 9% and 39% for predicting no change", "least_change_taken_as_resolved": "26%"}, "mean bond length": {"bar": "missed, with an error in a change of 2.7% among films, against a bar of 2% and 22% for predicting no change", "least_change_taken_as_resolved": "4%"}, "mean coordination number": {"bar": "missed, with an error in a change of 13% (15% among films), against a bar of 10% and 69% for predicting no change", "least_change_taken_as_resolved": "17%"}}}, "atoms_in_the_cell": {"Hf": 26, "Lu": 2, "O": 67, "Si": 1, "Zr": 5}, "density_g_per_cm3": 8.711, "youngs_modulus_gpa": 159.002, "mean_coordination": 6.412, "mean_bond_length_angstrom": 2.12, "formation_energy_ev_per_atom": -3.702, "static_dielectric_constant": 18.37, "refractive_index": 2.091, "tauc_gap_ev": 5.436, "bulk_modulus_gpa": 154.714, "shear_modulus_gpa": 59.833, "electronic_dielectric_constant": 4.244, "hse06_gap_between_levels_at_gamma_ev": 5.191, "failures": [], "structure_from_the_learned_potential": {"cubic_cell_side_angstrom": 10.79, "positions_angstrom": {"Hf": [[6.741, 0.678, 1.116], [0.882, 0.772, 3.069], [10.708, 5.924, 6.499], [9.173, 7.692, 9.456], [2.633, 1.8, 6.653], [10.221, 1.931, 6.684], [4.59, 3.978, 5.512], [4.453, 7.391, 4.853], [4.144, 0.429, 3.897], [0.657, 6.261, 1.611], [3.414, 1.668, 0.835], [3.31, 4.826, 0.584], [8.031, 4.15, 7.552], [0.302, 9.382, 6.902], [1.883, 7.078, 9.622], [8.956, 5.868, 3.722], [5.832, 10.208, 6.437], [0.47, 9.679, 0.504], [6.806, 5.281, 10.225], [1.36, 3.688, 3.873], [6.645, 7.996, 1.847], [7.928, 7.855, 6.286], [6.018, 4.552, 2.495], [3.381, 8.54, 1.767], [3.05, 9.93, 8.586], [1.046, 8.476, 3.945]], "Lu": [[8.654, 10.201, 3.974], [8.401, 0.421, 9.071]], "O": [[8.662, 2.322, 7.947], [3.452, 0.754, 9.697], [6.568, 0.79, 7.893], [1.918, 10.584, 6.969], [2.604, 1.896, 2.867], [7.856, 9.836, 5.99], [1.271, 8.359, 1.863], [2.499, 3.123, 10.49], [3.446, 5.428, 9.291], [2.845, 6.841, 0.808], [6.681, 3.609, 6.133], [5.087, 8.445, 0.577], [4.974, 9.379, 8.216], [8.366, 1.496, 0.169], [9.824, 5.109, 1.897], [3.872, 1.944, 5.117], [4.159, 0.613, 7.316], [7.702, 8.623, 8.348], [4.681, 0.261, 1.943], [1.12, 8.824, 8.654], [1.278, 5.305, 10.668], [2.592, 4.15, 5.321], [2.423, 10.074, 3.324], [5.711, 6.559, 8.831], [7.975, 4.036, 3.519], [5.521, 3.109, 3.813], [10.752, 4.922, 4.665], [4.249, 9.612, 5.201], [0.909, 5.807, 8.251], [1.132, 2.314, 7.935], [10.319, 10.222, 2.3], [6.143, 0.563, 4.68], [7.365, 4.058, 0.929], [9.023, 1.472, 5.125], [5.438, 1.807, 10.756], [5.971, 8.004, 6.115], [4.325, 5.882, 6.593], [5.077, 8.174, 3.066], [4.036, 3.15, 7.456], [5.04, 5.577, 4.122], [10.006, 0.127, 7.558], [8.608, 5.822, 5.965], [6.877, 10.213, 10.36], [3.303, 7.645, 8.244], [8.449, 5.683, 8.958], [7.398, 9.744, 2.241], [9.785, 7.684, 7.406], [2.519, 9.145, 10.6], [1.467, 0.581, 0.991], [9.623, 9.619, 10.099], [10.188, 3.316, 10.454], [5.301, 5.659, 0.805], [1.984, 4.854, 2.339], [8.442, 7.926, 4.351], [10.694, 2.515, 2.711], [4.351, 3.461, 1.579], [7.559, 7.345, 10.771], [10.546, 7.103, 3.27], [10.146, 4.051, 7.18], [1.021, 1.896, 5.15], [7.259, 6.293, 2.646], [0.017, 7.437, 10.696], [6.477, 3.803, 8.916], [0.032, 10.011, 4.856], [0.97, 7.626, 5.805], [2.785, 7.473, 3.71], [7.823, 1.58, 2.636]], "Si": [[4.241, 6.296, 8.156]], "Zr": [[7.304, 2.353, 4.513], [0.823, 3.831, 9.308], [6.073, 8.568, 9.582], [9.128, 3.033, 1.401], [5.136, 1.907, 8.718]]}}, "structure_relaxed_by_dft": {"cubic_cell_side_angstrom": 10.766, "positions_angstrom": {"Hf": [[6.725, 0.68, 1.101], [0.881, 0.767, 3.111], [10.694, 5.928, 6.488], [9.159, 7.668, 9.443], [2.627, 1.817, 6.638], [10.204, 1.935, 6.669], [4.589, 3.958, 5.49], [4.427, 7.377, 4.842], [4.145, 0.433, 3.877], [0.654, 6.251, 1.603], [3.396, 1.664, 0.834], [3.299, 4.823, 0.595], [8.015, 4.144, 7.528], [0.308, 9.368, 6.881], [1.893, 7.08, 9.615], [8.932, 5.864, 3.716], [5.811, 10.188, 6.424], [0.476, 9.663, 0.514], [6.803, 5.264, 10.199], [1.348, 3.68, 3.86], [6.625, 7.973, 1.837], [7.903, 7.836, 6.287], [5.998, 4.54, 2.485], [3.382, 8.543, 1.771], [3.041, 9.912, 8.555], [1.026, 8.47, 3.921]], "Lu": [[8.603, 10.189, 3.972], [8.377, 0.4, 9.029]], "O": [[8.641, 2.317, 7.925], [3.454, 0.75, 9.679], [6.547, 0.789, 7.861], [1.913, 10.574, 6.938], [2.611, 1.883, 2.893], [7.846, 9.813, 6.016], [1.274, 8.338, 1.857], [2.505, 3.121, 10.46], [3.424, 5.42, 9.267], [2.842, 6.836, 0.81], [6.653, 3.6, 6.114], [5.07, 8.409, 0.571], [4.968, 9.36, 8.19], [8.345, 1.492, 0.154], [9.792, 5.103, 1.893], [3.908, 1.928, 5.127], [4.144, 0.615, 7.305], [7.69, 8.6, 8.345], [4.657, 0.229, 1.916], [1.135, 8.815, 8.628], [1.28, 5.295, 10.652], [2.567, 4.082, 5.348], [2.42, 10.051, 3.314], [5.706, 6.526, 8.795], [7.957, 4.028, 3.514], [5.506, 3.075, 3.786], [10.725, 4.921, 4.652], [4.221, 9.596, 5.191], [0.906, 5.806, 8.238], [1.128, 2.3, 7.918], [10.313, 10.172, 2.33], [6.155, 0.527, 4.641], [7.356, 4.049, 0.925], [9.009, 1.473, 5.109], [5.426, 1.82, 10.745], [5.945, 7.985, 6.108], [4.309, 5.861, 6.561], [5.064, 8.156, 3.066], [4.031, 3.158, 7.449], [5.01, 5.551, 4.102], [9.995, 0.132, 7.538], [8.575, 5.806, 5.965], [6.838, 10.187, 10.328], [3.307, 7.638, 8.213], [8.444, 5.666, 8.932], [7.372, 9.724, 2.223], [9.769, 7.672, 7.392], [2.511, 9.128, 10.576], [1.469, 0.586, 1.005], [9.606, 9.592, 10.08], [10.173, 3.32, 10.435], [5.292, 5.641, 0.791], [1.982, 4.847, 2.342], [8.418, 7.907, 4.347], [10.683, 2.514, 2.714], [4.33, 3.447, 1.59], [7.55, 7.316, 10.756], [10.51, 7.095, 3.253], [10.132, 4.041, 7.151], [1.024, 1.879, 5.131], [7.229, 6.277, 2.647], [0.032, 7.43, 10.672], [6.464, 3.794, 8.886], [0.038, 10.013, 4.854], [0.971, 7.616, 5.785], [2.767, 7.46, 3.703], [7.808, 1.573, 2.624]], "Si": [[4.231, 6.273, 8.128]], "Zr": [[7.287, 2.346, 4.495], [0.831, 3.839, 9.278], [6.046, 8.536, 9.558], [9.112, 3.025, 1.399], [5.123, 1.911, 8.702]]}}, "run_times": ["melt and quench on the learned potential PET-MAD-S 1.6 (with VASP's single points, to correct its pressure), 6 runs (98 to 101 atoms): 10,588 to 11,398 s each on 4 vCPUs (AMD EPYC).", "r²SCAN+rVV10 relaxation in VASP, 6 runs (98 to 101 atoms): 352 to 1,057 s each on 16 vCPUs (AMD EPYC, Intel Xeon).", "r²SCAN response to a field in VASP, 4 runs (99 to 101 atoms): 852 to 2,803 s each on 16 vCPUs (AMD EPYC, Intel Xeon).", "r²SCAN+rVV10 force constants in VASP, 4 runs (99 to 101 atoms): 622 to 1,097 s each on 16 vCPUs (AMD EPYC, Intel Xeon).", "r²SCAN+rVV10 elastic constants in VASP, 6 runs (98 to 101 atoms): 890 to 2,225 s each on 16 vCPUs (AMD EPYC, Intel Xeon).", "HSE06 levels in VASP, 4 runs (99 to 101 atoms): 296 to 463 s each on 16 vCPUs (AMD EPYC).", "r²SCAN optical spectrum in VASP, 4 runs (99 to 101 atoms): 591 to 1,159 s each on 16 vCPUs (AMD EPYC)."]}